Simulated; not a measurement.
{"formula": "La3AgSiS7", "space_group": "P6_3", "property": "point defect", "of": {"defect": "S on Si's site"}, "method": {"name": "HSE06 supercell at one k-point, with the atoms held where r²SCAN left them after a search in PBEsol, and corrected for its size", "program": "VASP 6.6.1, with our DFT code for the band gap and the permittivities, and pydefect 0.10.1 for the correction"}, "notes": ["Charges from +2 to −2 were calculated, in a supercell of 48 atoms whose images lie 10.5 Å apart. There, at one mean-value k-point, away from Γ, VASP relaxed 19 defect structures with PBEsol, and then, with r²SCAN, the best at each charge that the defect held. A relaxation stops, often at its first step in the second functional, once it is predicted to gain under 4 meV more in the first or 8 meV in the second, and that gain is counted. One that runs out of steps may have up to 50 meV left. The size correction (after Kumagai and Oba) uses a static permittivity of 14.9 to 15.6 by axis.", "Only the nearest neighbours are listed, so longer bonds may be left out.", "The remaining notes are on the crystal's structure and ground state.", "r²SCAN puts Cu's and Ag's filled d levels too high, so such a compound's gap is typically 0.6 to 1.1 eV too narrow, and can close."], "caution": "Some of these results are doubtful; see the notes after them.", "values": {"host_band_gap_eV": 2.8, "stable_charges": [2, 1, 0, -2], "further_charges_may_be_stable": true, "transition_levels": [{"charges": "+2/+1", "above_valence_band_eV": 0.79, "below_conduction_band_eV": 2.01}, {"charges": "+1/0", "above_valence_band_eV": 1.02, "below_conduction_band_eV": 1.78}, {"charges": "0/-2", "above_valence_band_eV": 1.81, "below_conduction_band_eV": 0.99}]}, "structure": {"cell": {"a": 10.497, "c": 5.817}, "sites": [["Ag", "2a", 0, 0, 0], ["La", "6c", 0.121, 0.3596, 0.0363], ["Si", "2b", "1/3", "2/3", 0.6251], ["S", "2b", "1/3", "2/3", 0.2638], ["S", "6c", 0.0868, 0.2637, 0.5243], ["S", "6c", 0.1194, 0.5935, 0.7659]], "relaxed_in": "r²SCAN", "starting_structure": "a measured one from the Crystallography Open Database"}, "ground_state": {"method": "r²SCAN", "program": "our DFT code", "energy_above_hull_meV_per_atom": 0, "magnetic_order": "none"}, "notes_on_the_results": {"notes": ["VASP then ran HSE06 on five of the defect's structures and on the perfect cell, with the atoms held. Those are the states that were stable in r²SCAN or might become so, and the hybrid hasn't tested any other charge. The valence-band top is the perfect cell's highest level, moved by r²SCAN's step from its k-point to the true top, and the gap of 2.8 eV is HSE06's by our DFT code.", "As the Fermi level rises through the gap, the defect's charge goes from +2 to +1, then 0, then −2. (+2/+1) lies 0.79 eV above the valence-band top and 2.01 eV below the conduction-band bottom. (+1/0) lies 1.02 eV above the valence-band top and 1.78 eV below the conduction-band bottom. (0/−2) lies 1.81 eV above the valence-band top and 0.99 eV below the conduction-band bottom. It takes more than one electron at once, but there the charge −1 lies 0.08 eV higher, so near that a negative U isn't shown.", "Counting from the valence-band top, the study from r²SCAN's energies, in the same gap, has (+2/+1) at 0.67 eV; (+1/0) at 1.01 eV; (0/−1) at 1.67 eV; (−1/−2) at 1.81 eV.", "At a charge of +2, it has 4 S at 2.00 to 2.05 Å, where Si had 4 S at 2.10 to 2.14 Å. At a charge of +1, with one unpaired electron and 63% of the atoms' spin on one S, it has 3 S at 2.03 to 2.08 Å, where Si had 4 S at 2.10 to 2.14 Å (of which 1 S is now 2.76 Å away). At a charge of 0, it has 3 S at 2.04 to 2.11 Å, where Si had 4 S at 2.10 to 2.14 Å (of which 1 S is now 2.90 Å away). At a charge of −2, it has 2 S at 2.09 Å, where Si had 4 S at 2.10 to 2.14 Å (of which 2 S are now 2.78 to 3.33 Å away), and lies 1.0 Å off the site.", "Much of the conduction-band bottom lies on La, whose 4f levels r²SCAN misplaces, so the defect's levels are less sure than usual.", "The charge +1 is stable by only 0.11 eV, which is within this method's error, so it may not be stable at all. HSE06 often makes so wide a gap too narrow, by a few tenths of an eV or, in the widest, by over 2 eV, so levels may lie further from one edge or both than is given, and one just inside the true gap may be missed."], "on_the_method": {"known_error": "This sort of defect wasn't checked systematically, but donors' levels deeper than 0.1 eV were 0.3 eV from measured ones on average, and anion vacancies' 0.5 eV."}}, "run_times": {"this_property": ["Our DFT code, r²SCAN single point (24 atoms, 36 k-points): 22 s on 4 vCPUs (AMD EPYC).", "Our DFT code, HSE06 single point with band energies (24 atoms, 36 k-points, bands at 2 k-points): 3.0 min on 32 vCPUs (AMD EPYC).", "Our DFT code, r²SCAN single point with band energies (24 atoms, 45 k-points, bands at 4 k-points): 31 s on 4 vCPUs (AMD EPYC).", "Our DFT code, r²SCAN DFPT Γ-point phonons, permittivity and Born charges with their ground state (24 atoms, 45 k-points, further k-points of its own for the field's response): 2.6 min on 16 vCPUs (AMD EPYC).", "pydefect, finite-size charge corrections, 22 runs: 2 to 3 s each on 4 vCPUs, summing to 49 s.", "Its runs, timed or not, include those on the perfect crystal, and the semilocal search for the defect's structures."]}}